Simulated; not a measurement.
{"formula": "Ca2Pd4Ga5", "space_group": "Fmmm", "property": "orbital make-up of the electronic states", "method": {"name": "r²SCAN, with Löwdin's projections of the states", "program": "our DFT code", "known_error": "In our tests on 61 crystals, our DFT code and VASP agreed within 0.05 eV on a centre and 1 point on a share nine times in ten, but another choice of orbitals often changes a share by 10 to 60% of itself, and typically moves a centre by 0.1 eV, or by 0.3 for an early metal's d and 0.7 for a metal's p."}, "notes": ["Our DFT code projects the states on free atoms' orbitals, made orthogonal by Löwdin's method, and our own script averages over energy, so counts and shares are approximate.", "A shell's centre is the mean energy of the middle 80% of its filled states, over all its element's atoms, and its marks are the means around their 10% and 90% points. Its count includes its share of the bonds, so a formally empty shell has one too.", "Energies are from the Fermi level, and states are counted down to −12 eV, or −17 for Ga 4s and Ga 4p. A shell may have gaps between its marks, so its centre is a mean and needn't be a level. Weight in a distant band can pull a mark far out, and the centre too.", "Densities of states are of both spins, and are converged to about 5%, except beside narrow peaks and in dips. Those at the Fermi level are averaged over about 0.1 eV, so beside a steep edge they take in its tail.", "The rest of the states lies in shells that aren't named, such as most elements' outer s, or in no orbital, as between the atoms. Most metals' empty p shells aren't projected on, so their neighbours' counts and shares take in part of that weight.", "The empty d shell of Ca is projected on for the shares, and not for the counts.", "The d shell of Ca is wide enough to take in part of the neighbours' states, so its weight at the Fermi level can be too high."], "values": {"filled_shells": {"Pd 4d": {"electrons_per_atom": 9.3, "centre_eV": -3.35, "lower_mark_eV": -4.7, "upper_mark_eV": -1.9}, "Ga 4s": {"electrons_per_atom": 1.1, "centre_eV": -6.75, "lower_mark_eV": -9.7, "upper_mark_eV": -1.9}, "Ga 4p": {"electrons_per_atom": 2.4, "centre_eV": -3.23, "lower_mark_eV": -7.6, "upper_mark_eV": -0.4}}, "states_at_the_fermi_level_per_eV_per_atom": 0.42, "mean_states_per_eV_per_atom_in_ranges_from_the_fermi_level": {"−1.5 to 0 eV": 0.4, "−0.3 to 0 eV": 0.5, "0 to 0.3 eV": 0.37, "0 to 1.5 eV": 0.32}, "shares_at_the_fermi_level_percent": {"Ga 4p": 52, "Pd 4d": 18, "Ca 3d": 16, "Ga 4s": 5, "the rest": 9}, "states_at_the_fermi_level_per_eV_per_atom_of_its_element": {"Ca 3d": 0.37, "Pd 4d": 0.21, "Ga 4s": 0.043, "Ga 4p": 0.48}}, "structure": {"cell": {"a": 5.4, "b": 9.273, "c": 16.285}, "sites": [["Ca", "8i", 0, 0, 0.364], ["Pd", "16m", 0, 0.1621, 0.1281], ["Ga", "4a", 0, 0, 0], ["Ga", "8e", 0.25, 0.25, 0], ["Ga", "8f", 0.25, 0.25, 0.25]], "relaxed_in": "r²SCAN", "starting_structure": "a calculated one from the Alexandria database"}, "ground_state": {"method": "r²SCAN", "program": "our DFT code", "energy_above_hull_meV_per_atom": 62, "magnetic_order": "none"}, "notes_on_the_results": {"notes": ["Within 1.5 eV of the Fermi level the density of states, per eV and atom and averaged over about 0.1 eV, is highest (0.54) at −0.25 eV. Within 1.5 eV of the Fermi level it is lowest (0.26) at +1.25 eV."]}, "run_times": {"this_property": ["Our DFT code, r²SCAN single point with density of states, 2 runs (11 atoms, 8×8×8 k-mesh, 15×15×15 k-mesh for the density of states): 49 to 91 s each on 16 vCPUs (AMD EPYC).", "Of these, the runs added for the analysis of the shells (methods run: r²SCAN) used 13 vCPU-minutes.", "Of these, the runs added for the analysis of the Fermi level (methods run: r²SCAN) used 24 vCPU-minutes.", "A calculation may also rest on runs that weren't added for it."]}}